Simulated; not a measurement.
{"formula": "La4Pt3Au", "space_group": "Pmm2", "property": "orbital make-up of the electronic states", "method": {"name": "r²SCAN, with Löwdin's projections of the states", "program": "our DFT code", "known_error": "In our tests on 61 crystals, our DFT code and VASP agreed within 0.05 eV on a centre and 1 point on a share nine times in ten, but another choice of orbitals often changes a share by 10 to 60% of itself, and typically moves a centre by 0.1 eV, or by 0.3 for an early metal's d and 0.7 for a metal's p."}, "notes": ["Our DFT code projects the states on free atoms' orbitals, made orthogonal by Löwdin's method, and our own script averages over energy, so counts and shares are approximate.", "A shell's centre is the mean energy of the middle 80% of its filled states, over all its element's atoms, and its marks are the means around their 10% and 90% points. Its count includes its share of the bonds, so a formally empty shell has one too.", "Energies are from the Fermi level, and states are counted down to −12 eV, or −17 for La 5d. A shell may have gaps between its marks, so its centre is a mean and needn't be a level. Weight in a distant band can pull a mark far out, and the centre too.", "Densities of states are of both spins, and are converged to about 5%, except beside narrow peaks and in dips. Those at the Fermi level are averaged over about 0.1 eV, so beside a steep edge they take in its tail.", "The rest of the states lies in shells that aren't named, such as most elements' outer s, or in no orbital, as between the atoms. Most metals' empty p shells aren't projected on, so their neighbours' counts and shares take in part of that weight.", "The d shell of La is wide enough to take in part of the neighbours' states, so its weight in the filled states and at the Fermi level can be too high.", "The f shell of La is empty in the free atom, so its count is mixed in from other states, and its weight in the filled states and at the Fermi level depends much on the projection.", "These states are calculated without spin–orbit coupling, which would split Au 5d and Pt 5d."], "structure": {"cell": {"a": 4.001, "b": 4.636, "c": 11.161}, "sites": [["La", "1a", 0, 0, 0], ["La", "1b", 0, 0.5, 0.2784], ["La", "1c", 0.5, 0, 0.5002], ["La", "1d", 0.5, 0.5, 0.7625], ["Pt", "1a", 0, 0, 0.7288], ["Pt", "1b", 0, 0.5, 0.5441], ["Pt", "1c", 0.5, 0, 0.2264], ["Au", "1d", 0.5, 0.5, 0.0483]], "relaxed_in": "r²SCAN", "starting_structure": "a calculated one from the Alexandria database"}, "values": {"filled_shells": {"La 5d": {"electrons_per_atom": 2.1, "centre_eV": -2.56, "lower_mark_eV": -5.1, "upper_mark_eV": -0.2}, "La 4f": {"electrons_per_atom": 0.2, "centre_eV": -2.42, "lower_mark_eV": -4.6, "upper_mark_eV": -0.2}, "Pt 5d": {"electrons_per_atom": 8.9, "centre_eV": -3.32, "lower_mark_eV": -4.3, "upper_mark_eV": -2.5}, "Au 5d": {"electrons_per_atom": 9.5, "centre_eV": -5.27, "lower_mark_eV": -5.6, "upper_mark_eV": -4.2}}, "states_at_the_fermi_level_per_eV_per_atom": 0.78, "mean_states_per_eV_per_atom_in_ranges_from_the_fermi_level": {"−1.5 to 0 eV": 0.41, "−0.3 to 0 eV": 0.73, "0 to 0.3 eV": 0.82, "0 to 1.5 eV": 0.94}, "shares_at_the_fermi_level_percent": {"La 5d": 63, "La 4f": 7, "Pt 5d": 6, "Au 5d": 1, "the rest": 24}, "states_at_the_fermi_level_per_eV_per_atom_of_its_element": {"La 5d": 0.99, "La 4f": 0.1, "Pt 5d": 0.12, "Au 5d": 0.054}}, "ground_state": {"method": "r²SCAN", "program": "our DFT code", "energy_above_hull_meV_per_atom": 5, "magnetic_order": "none"}, "notes_on_the_results": {"notes": ["Within 1.5 eV of the Fermi level the density of states, per eV and atom and averaged over about 0.1 eV, is highest (1.65) at the upper end of that range. Within 1.5 eV of the Fermi level it is lowest (0.073) at the lower end of that range."]}, "run_times": {"this_property": ["Our DFT code, r²SCAN single point with density of states (8 atoms, 288 k-points, 1,344-point k-mesh for the density of states): 56 s on 16 vCPUs (AMD EPYC)."]}}